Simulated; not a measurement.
{"material": "amorphous Zn₆₆Ga₃₄ oxide", "nominal_atomic_percent": {"Ga": 15.67, "O": 53.92, "Zn": 30.41}, "how_its_cells_were_made": "The learned potential PET-MAD-S 1.6 cooled 6 melts of about 102 atoms (starting temperature 2700 to 3400 K) at 66 to 210 K/ps, with its pressure corrected to DFT's, to 45% of their starting temperature, and then to 300 K in a few ps. VASP, in r²SCAN+rVV10 without spin, then relaxed each glass's atoms and volume at 0 K. Springs kept the hot anions from pairing. So fast a quench leaves more disorder than a real glass has, and the composition may really crystallise or unmix.", "cell": "Number 2 of 6. One cell's values scatter about the glass's.", "atoms_in_the_cell": {"Ga": 16, "O": 55, "Zn": 31}, "structure": {"method": "A learned potential's quench, last relaxed in r²SCAN+rVV10 by our DFT code.", "cubic_cell_side_angstrom": 10.758, "positions_angstrom": {"Ga": [[8.91, 0.08, 6.99], [0.92, 10.62, 7.59], [6.5, 3.33, 3.14], [10.46, 2.55, 8.93], [3.37, 4.89, 1.92], [2.69, 3.7, 9.51], [5.85, 6.14, 2.95], [5.54, 9.22, 3.28], [3.35, 9.23, 8.4], [3.86, 1.56, 7.34], [9.93, 9.96, 1.62], [9.46, 7.76, 7.04], [2.98, 7.44, 3.69], [0.46, 5.76, 0.62], [9.19, 1.31, 3.88], [8.41, 5.36, 1.65]], "O": [[8.84, 4.57, 5.92], [6.79, 10.25, 4.07], [10.15, 9.41, 7.5], [3.35, 0.77, 0.93], [4.07, 2.45, 8.95], [2.23, 9.31, 6.8], [2.04, 1.26, 6.89], [1.37, 4.1, 5.47], [1.28, 2.49, 9.84], [7.1, 6.63, 1.64], [6.17, 5.88, 6.93], [3.3, 6.56, 5.37], [9.17, 0.83, 2.13], [9.49, 5.18, 0.19], [7.47, 9.65, 6.91], [3.37, 4.91, 8.11], [6.68, 3.98, 9.15], [4.58, 0.58, 5.9], [3.98, 6.6, 2.41], [2.4, 0.93, 4.1], [1.01, 10.13, 1.26], [10.28, 1.21, 7.66], [7.81, 2.47, 4.38], [6.65, 4.94, 4.14], [4.34, 3.18, 6.24], [8.84, 7.49, 5.33], [10.57, 2.6, 4.0], [5.38, 4.51, 1.95], [1.7, 10.28, 9.21], [9.42, 8.74, 2.84], [3.02, 3.54, 3.19], [6.85, 8.54, 9.73], [7.91, 3.57, 1.91], [4.77, 8.18, 7.63], [9.4, 0.06, 5.17], [0.3, 6.69, 7.01], [9.0, 9.81, 0.06], [9.66, 5.55, 3.01], [5.83, 7.58, 4.2], [5.7, 9.24, 1.47], [8.66, 6.84, 8.47], [10.27, 4.29, 8.32], [3.62, 3.83, 0.37], [4.52, 10.69, 8.58], [8.91, 2.48, 9.88], [3.04, 8.15, 9.86], [0.04, 7.41, 10.49], [5.34, 1.94, 3.09], [1.26, 7.8, 4.14], [3.64, 9.24, 3.62], [5.26, 6.21, 10.04], [6.56, 1.14, 10.67], [1.67, 5.33, 10.0], [7.43, 1.5, 7.2], [1.49, 5.39, 2.06]], "Zn": [[1.13, 4.04, 3.46], [7.89, 3.02, 6.27], [5.6, 4.43, 0.0], [9.13, 4.04, 4.04], [5.04, 7.24, 5.99], [5.27, 4.27, 7.71], [10.26, 7.24, 3.67], [8.92, 8.14, 9.94], [8.55, 4.67, 9.26], [7.09, 10.07, 0.4], [6.11, 9.56, 8.23], [1.36, 8.8, 10.54], [1.69, 7.58, 6.06], [3.05, 10.28, 5.3], [8.31, 1.99, 0.86], [6.42, 0.22, 5.78], [7.53, 6.01, 5.53], [3.43, 6.4, 9.33], [1.24, 2.05, 5.28], [10.67, 4.76, 6.47], [1.7, 0.82, 10.66], [8.37, 9.2, 4.4], [2.5, 10.58, 2.51], [4.07, 2.16, 4.53], [0.33, 6.13, 8.84], [3.94, 2.34, 1.83], [4.65, 0.98, 10.24], [6.45, 6.89, 8.57], [3.08, 4.71, 6.11], [7.17, 2.02, 9.06], [5.74, 7.64, 0.45]]}}, "density": {"method": "The volume that VASP's r²SCAN+rVV10 gave after the learned potential's quench.", "known_error": "It was 4% from the measured density (root mean square) in 45 oxide glasses and dense films.", "g_per_cm3": 5.36}, "thermal_conductivity": {"method": "Calculated by the harmonic theory of Allen and Feldman, in r²SCAN+rVV10 without spin, by our plane-wave PAW DFT code. That relaxed the cell's atoms again at its volume, to 0.003 eV/Å, and found its force constants by perturbation theory, at 500 eV and Γ. They were interpolated to 4×4×4 wavevectors, with the long-ranged forces of the Born charges. A mode's diffusivity sums its couplings to the others by the heat flux, and we gave that sum's delta function a Gaussian's standard deviation of 0.96 meV, which is four spacings of the lower half of the modes. The modes have Bose–Einstein statistics, and the structure is frozen at every temperature. Anharmonicity, the long free paths of sound waves, any electrons' heat and a film's interfaces are left out.", "known_error": "It usually reads low, and it failed its check on films. For about 55 bulk oxide glasses at room temperature, it gave a median 0.8 of the measured value, and 0.65 to 1.1 for eight in ten. About a quarter of those were measured as diffusivities, which we multiplied by our own heat capacities. For 19 oxide and nitride films the median was 0.8 too, but that range was 0.5 to 1.6, and it predicted the changes between one laboratory's films no better than assuming none. In–Zn and In–Ga–Zn oxides read 0.45 to 0.75, and no oxide of Hf or Zr could be checked. Other temperatures are nearly unchecked, and the cold values can be much lower still, as Si₃N₄'s was at 100 K.", "at_300_k_w_per_m_k": 0.773, "along_x_y_and_z_at_300_k_w_per_m_k": [0.833, 0.743, 0.745], "by_temperature_w_per_m_k": {"100 K": 0.456, "150 K": 0.587, "200 K": 0.674, "250 K": 0.733, "300 K": 0.773, "400 K": 0.823, "500 K": 0.85, "600 K": 0.865}}, "dielectric_response": {"method": "Perturbation theory in r²SCAN+rVV10 by our DFT code, on a shifted 2×2×2 mesh, with the ions' part from the harmonic modes at Γ. One soft mode can dominate that part in a cell.", "known_error": "These weren't themselves checked against measurements. In 356 oxide cells both constants were a median 2% above those of a method in VASP, whose static constant erred by about 25% against measured oxides. That one was 1.6 to 1.8 times too high for five of nine films with much La or Zr, and only 0.4 to 0.6 of the four highest measured constants, those of Nb₂O₅, SrTa₂O₆, LaLuO₃ and a bismuth borate.", "electronic_dielectric_constant": 3.89, "static_dielectric_constant": 12.6, "mean_born_charges_e": {"Ga": 2.87, "O": -2.01, "Zn": 2.08}}, "notes_on_the_results": {"remarks": ["2 of the 6 melts showed Bragg peaks at first, and ended amorphous only when cooled again, faster."]}, "run_times": ["r²SCAN+rVV10 relaxation, perturbation theory with a field and Allen–Feldman sums in our DFT code (102 atoms): 679 s on 16 vCPUs (AMD EPYC)."]}